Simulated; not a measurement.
{"material": "amorphous SiO₂/largely crystalline HfO₂ with an oxide layer of 75% Mg and 25% Ga", "family": "dipole layers between amorphous silica and largely crystalline hafnia", "design": {"dopant": "Ga", "codopant": "Mg", "share": 75}, "added_cations_1e14_per_cm2": {"Ga": 1.81, "Mg": 5.44}, "method": "Learned potentials made this structure. NEP89 quenched the two films, and PET-MAD relaxed them, and then, with every mass set to 25 u, melted the middle of the stack at 5000 K, held it at 3200 K for 4.5 ps, cooled it to 1400 K in 9 ps and then to 100 K, and relaxed it. r²SCAN at 500 eV (PAW, Γ point, dipole correction) then relaxed it for up to 12 steps, towards 0.12 eV/Å. Atoms tagged 0 stayed where the potentials put them, and those tagged 2 moved as one body. The undoped stacks' and crystalline oxides' values were calculated beforehand in the DFT code, with the same PAW files. A threshold shift is the vacuum step of a blank, which is the same stack with a layer of HfO₂, less this stack's.", "check_against_measurements": "This method missed its check: for six elements, differences between mean shifts were 0.32 V off, where 0.25 was allowed and predicting no change gives 0.44. That supports a large change's direction, and not its size. The other quantities are unchecked. No measured shift was compared for Ga.", "limits": "There is no silicon channel, gate metal or fixed charge, and the layer was put at the interface by hand. The potentials have no explicit long-range electrostatics. PET-MAD's energies favour large dipoles more than r²SCAN's do, so it probably exaggerates differences between layers. The slab's free faces can set its gap. The melt's height is fixed by an assumed volume for each oxide, which the added thickness mostly repeats.", "note": "This is one small glass. Its step scatters from glass to glass by 0.6 to 1.2 V, depending on the layer, so only the mean of many is a prediction. A state's shares are as the DFT code divides it among the atoms, and another division would give other shares.", "zero_of_the_shifts": "The blank only adds HfO₂ to HfO₂, which should shift nothing, yet its vacuum step lies 0.26 ± 0.05 V from that of the stack with no layer, for an unknown cause. So the zero of these shifts is unsure by about that much, and those from the blank were mostly more negative than the measured ones. This layer's mean shift is negative from the blank and positive from the stack with no layer, so the calculation doesn't show which way it moves a threshold.", "threshold_shift_of_all_cells_V": {"mean": -0.257, "standard_error": 0.077, "cells": 128, "mean_from_the_stack_with_no_layer": 0.007}, "r2SCAN": {"vacuum_step_hafnia_less_silica_eV": -1.502, "slab_gap_eV": 3.278, "highest_filled_state_shares": {"Si": 0.0, "O": 0.94, "Hf": 0.01, "Mg": 0.02, "Ga": 0.03}, "lowest_empty_state_shares": {"Si": 0.0, "O": 0.45, "Hf": 0.49, "Mg": 0.05, "Ga": 0.01}, "threshold_shift_V": 0.109, "largest_force_left_eV_per_angstrom": 0.078, "dopants": {"Ga": {"effective_coordination_number": 4.23, "oxygen_bond_angstrom": 1.886, "share_of_its_oxygens_on_Si": 0.38, "share_of_its_oxygens_on_Hf": 0.5}, "Mg": {"effective_coordination_number": 4.39, "oxygen_bond_angstrom": 2.03, "share_of_its_oxygens_on_Si": 0.16, "share_of_its_oxygens_on_Hf": 0.8}}, "Si_O_Si_bridges": 47, "oxygens_on_one_Si": 4, "O_O_bonds": 0}, "structure_from_the_learned_potentials": {"cell_angstrom": [10.5, 10.5, 28.0], "elements": "Si O O O O O O O O O Si Si O Si O O O O O Si O O Si Si Si O O Si O O O O O Si Si Si Si O O O Si O Si O O Si O Si O O O O O O O Si Si O O Si O Si Si O O Si O O O O O Si Hf Hf O Hf Hf O O O Hf O Hf O O O O O O O O O O O Hf Hf O O O O O O O O O O O Hf O O O Hf O Hf Hf O Hf O O Hf O Hf Hf O O Hf O O Hf O O Hf Hf O Hf O O O Hf O Hf O O Hf O Mg O O O Mg O Mg Ga O O O Mg O Ga Mg Mg", "tags": "01001000000011111010000110011010001111010101011010101011001001100001111011121212221222222221112211222112122112121211121212221112211121211112122111111111111111111", "positions_angstrom": [[1.001, 0.464, 6.208], [0.887, 9.403, 10.238], [0.733, 9.462, 5.581], [10.414, 1.648, 5.866], [3.098, 8.983, 11.802], [9.079, 9.995, 8.545], [3.467, 5.588, 7.42], [7.79, 6.24, 5.22], [2.524, 7.428, 5.594], [0.857, 7.606, 7.532], [3.625, 1.691, 6.671], [9.263, 5.832, 5.802], [8.266, 1.42, 12.995], [4.487, 9.825, 11.921], [6.125, 2.09, 12.206], [7.492, 4.136, 12.256], [7.258, 6.637, 11.715], [1.061, 4.887, 7.769], [0.73, 1.482, 12.85], [0.24, 6.236, 8.162], [2.949, 3.075, 7.158], [9.174, 3.035, 7.899], [0.988, 7.881, 5.93], [8.113, 5.252, 11.275], [2.534, 3.947, 10.997], [4.939, 6.402, 5.271], [7.831, 2.153, 5.841], [0.306, 2.058, 11.412], [0.204, 6.311, 9.747], [4.55, 7.909, 7.352], [4.827, 2.096, 9.916], [6.599, 3.22, 7.899], [0.977, 0.293, 7.813], [2.572, 4.368, 8.032], [7.94, 2.561, 11.795], [0.08, 10.409, 9.17], [0.478, 6.106, 11.316], [7.487, 8.936, 10.374], [10.41, 6.859, 5.21], [5.454, 8.388, 12.033], [3.802, 6.824, 6.386], [7.672, 2.383, 10.154], [9.294, 2.764, 6.276], [8.059, 4.849, 9.702], [5.089, 1.95, 6.004], [6.408, 7.841, 10.909], [3.01, 4.444, 9.558], [7.906, 3.385, 8.876], [1.628, 2.665, 10.701], [3.947, 0.714, 7.905], [3.727, 0.983, 12.091], [9.305, 6.053, 7.426], [10.253, 1.085, 10.218], [6.349, 5.993, 7.381], [1.588, 5.022, 11.723], [4.656, 2.21, 11.528], [7.565, 9.588, 8.875], [6.233, 4.165, 5.445], [0.995, 7.445, 11.952], [6.339, 5.727, 5.775], [6.504, 0.295, 8.65], [5.003, 0.667, 9.152], [1.506, 8.948, 11.709], [2.498, 0.951, 5.76], [7.126, 8.416, 7.856], [6.422, 2.822, 6.312], [9.533, 4.225, 5.55], [9.508, 5.799, 11.937], [5.69, 7.115, 9.663], [3.856, 3.589, 11.857], [4.819, 10.058, 10.307], [5.906, 7.376, 8.087], [10.381, 5.711, 16.669], [8.492, 3.144, 18.593], [8.933, 1.483, 17.437], [8.694, 7.068, 22.362], [1.78, 8.907, 15.06], [1.69, 8.322, 20.777], [3.616, 4.354, 19.133], [1.693, 0.348, 20.972], [3.442, 9.734, 21.261], [5.192, 8.322, 20.779], [8.102, 7.287, 13.739], [10.446, 5.918, 22.785], [3.442, 3.112, 22.732], [8.693, 5.596, 20.976], [10.443, 8.358, 22.734], [5.191, 3.072, 20.776], [6.938, 3.11, 22.731], [6.942, 8.361, 22.737], [3.444, 0.671, 22.786], [6.526, 2.968, 14.926], [10.43, 3.844, 19.129], [0.04, 9.454, 19.099], [3.443, 4.483, 21.261], [10.443, 9.733, 21.264], [4.836, 4.874, 16.618], [6.778, 4.384, 19.083], [10.443, 3.11, 22.73], [6.942, 0.671, 22.79], [1.693, 3.073, 20.776], [5.12, 9.647, 17.122], [3.6, 7.846, 15.165], [3.443, 5.921, 22.788], [6.597, 7.082, 18.397], [8.692, 8.323, 20.779], [5.194, 0.347, 20.972], [1.834, 3.231, 18.554], [6.779, 0.18, 15.4], [5.192, 5.597, 20.972], [1.334, 1.544, 17.453], [6.942, 9.733, 21.266], [3.364, 2.849, 14.81], [1.694, 7.068, 22.359], [5.187, 5.547, 18.431], [9.017, 5.938, 14.971], [6.987, 0.36, 17.421], [8.692, 0.346, 20.976], [5.013, 1.736, 17.037], [5.193, 1.818, 22.359], [1.595, 4.713, 17.09], [8.692, 1.819, 22.361], [5.192, 7.068, 22.362], [6.941, 5.922, 22.786], [3.287, 1.779, 18.9], [3.331, 0.458, 17.403], [6.94, 9.58, 19.152], [10.443, 0.671, 22.786], [1.694, 1.82, 22.359], [10.104, 6.942, 18.204], [3.325, 9.529, 19.118], [1.843, 8.142, 18.698], [6.941, 4.484, 21.261], [0.134, 10.208, 15.416], [10.444, 4.484, 21.26], [1.178, 7.044, 15.821], [8.82, 4.301, 16.971], [6.937, 1.813, 18.8], [8.376, 8.073, 18.677], [1.695, 5.598, 20.969], [10.376, 0.088, 17.307], [3.439, 8.362, 22.731], [8.692, 3.072, 20.777], [5.192, 9.124, 15.099], [3.133, 10.475, 15.266], [7.892, 4.29, 15.272], [8.556, 9.376, 17.219], [9.568, 3.077, 11.599], [3.556, 7.002, 18.206], [5.148, 8.548, 18.761], [5.274, 10.27, 13.402], [3.036, 6.131, 16.245], [4.836, 3.121, 15.724], [6.553, 7.717, 14.816], [1.786, 9.368, 17.153], [1.137, 9.534, 13.187], [2.584, 1.409, 13.806], [8.921, 8.893, 13.449], [6.616, 1.291, 13.937], [9.888, 0.099, 13.6], [5.109, 2.455, 18.96]]}, "structure_after_r2SCAN": {"cell_angstrom": [10.5, 10.5, 28.0], "elements": "Si O O O O O O O O O Si Si O Si O O O O O Si O O Si Si Si O O Si O O O O O Si Si Si Si O O O Si O Si O O Si O Si O O O O O O O Si Si O O Si O Si Si O O Si O O O O O Si Hf Hf O Hf Hf O O O Hf O Hf O O O O O O O O O O O Hf Hf O O O O O O O O O O O Hf O O O Hf O Hf Hf O Hf O O Hf O Hf Hf O O Hf O O Hf O O Hf Hf O Hf O O O Hf O Hf O O Hf O Mg O O O Mg O Mg Ga O O O Mg O Ga Mg Mg", "tags": "01001000000011111010000110011010001111010101011010101011001001100001111011121212221222222221112211222112122112121211121212221112211121211112122111111111111111111", "positions_angstrom": [[1.001, 0.464, 6.208], [0.826, 9.347, 10.145], [0.733, 9.462, 5.581], [10.414, 1.648, 5.866], [2.968, 8.991, 11.783], [9.079, 9.995, 8.545], [3.467, 5.588, 7.42], [7.79, 6.24, 5.22], [2.524, 7.428, 5.594], [0.857, 7.606, 7.532], [3.625, 1.691, 6.671], [9.263, 5.832, 5.802], [8.08, 1.462, 13.002], [4.344, 9.841, 11.831], [5.997, 2.078, 12.112], [7.392, 4.141, 12.294], [7.15, 6.621, 11.692], [1.061, 4.887, 7.769], [0.527, 1.505, 12.796], [0.24, 6.236, 8.162], [2.949, 3.075, 7.158], [9.174, 3.035, 7.899], [0.988, 7.881, 5.93], [8.044, 5.246, 11.291], [2.448, 3.966, 10.991], [4.939, 6.402, 5.271], [7.831, 2.153, 5.841], [0.183, 2.093, 11.358], [0.176, 6.311, 9.742], [4.55, 7.909, 7.352], [4.783, 2.116, 9.841], [6.599, 3.22, 7.899], [0.977, 0.293, 7.813], [2.572, 4.368, 8.032], [7.799, 2.561, 11.769], [0.062, 10.408, 9.136], [0.403, 6.088, 11.313], [7.451, 8.929, 10.366], [10.41, 6.859, 5.21], [5.379, 8.41, 11.995], [3.802, 6.824, 6.386], [7.595, 2.368, 10.129], [9.294, 2.764, 6.276], [8.002, 4.837, 9.717], [5.089, 1.95, 6.004], [6.345, 7.853, 10.881], [2.962, 4.468, 9.567], [7.906, 3.385, 8.876], [1.512, 2.71, 10.669], [3.947, 0.714, 7.905], [3.557, 1.002, 11.919], [9.305, 6.053, 7.426], [10.206, 1.072, 10.184], [6.349, 5.993, 7.381], [1.513, 5.016, 11.754], [4.532, 2.219, 11.436], [7.565, 9.588, 8.875], [6.233, 4.165, 5.445], [0.948, 7.417, 11.946], [6.339, 5.727, 5.775], [6.504, 0.295, 8.65], [5.002, 0.674, 9.125], [1.38, 8.926, 11.627], [2.498, 0.951, 5.76], [7.126, 8.416, 7.856], [6.422, 2.822, 6.312], [9.533, 4.225, 5.55], [9.442, 5.77, 11.905], [5.637, 7.115, 9.648], [3.785, 3.603, 11.813], [4.756, 10.041, 10.245], [5.906, 7.376, 8.087], [9.886, 5.663, 16.489], [7.949, 3.151, 18.333], [8.427, 1.464, 17.261], [8.125, 7.037, 22.11], [1.335, 8.869, 14.896], [1.121, 8.292, 20.526], [3.058, 4.34, 18.884], [1.124, 0.317, 20.721], [2.874, 9.704, 21.01], [4.624, 8.292, 20.528], [7.617, 7.402, 13.727], [9.877, 5.888, 22.534], [2.874, 3.081, 22.481], [8.124, 5.565, 20.724], [9.874, 8.327, 22.483], [4.622, 3.041, 20.525], [6.37, 3.08, 22.48], [6.373, 8.33, 22.486], [2.875, 0.64, 22.534], [6.114, 2.954, 14.78], [9.878, 3.868, 18.868], [-0.489, 9.432, 18.863], [2.874, 4.452, 21.01], [9.874, 9.702, 21.012], [4.314, 4.872, 16.391], [6.215, 4.365, 18.822], [9.874, 3.079, 22.479], [6.373, 0.64, 22.539], [1.124, 3.042, 20.525], [4.609, 9.659, 16.966], [3.139, 7.823, 14.979], [2.875, 5.89, 22.537], [6.06, 7.057, 18.174], [8.123, 8.292, 20.528], [4.626, 0.316, 20.72], [1.294, 3.202, 18.318], [6.377, 0.169, 15.294], [4.623, 5.566, 20.721], [0.818, 1.519, 17.235], [6.373, 9.702, 21.014], [2.938, 2.891, 14.581], [1.125, 7.037, 22.108], [4.634, 5.55, 18.192], [8.583, 5.994, 14.801], [6.493, 0.349, 17.278], [8.123, 0.316, 20.725], [4.49, 1.73, 16.821], [4.624, 1.787, 22.108], [1.091, 4.649, 16.838], [8.124, 1.788, 22.11], [4.623, 7.037, 22.11], [6.372, 5.891, 22.534], [2.767, 1.771, 18.701], [2.808, 0.443, 17.236], [6.405, 9.534, 18.928], [9.874, 0.64, 22.535], [1.125, 1.789, 22.108], [9.602, 6.916, 18.012], [2.771, 9.5, 18.892], [1.27, 8.098, 18.45], [6.372, 4.453, 21.01], [-0.312, 10.169, 15.214], [9.875, 4.453, 21.009], [0.704, 7.04, 15.697], [8.321, 4.26, 16.679], [6.404, 1.818, 18.61], [7.837, 8.035, 18.443], [1.127, 5.567, 20.718], [9.857, 0.062, 17.08], [2.87, 8.331, 22.48], [8.123, 3.041, 20.526], [4.7, 9.154, 14.989], [2.715, 10.442, 15.089], [7.527, 4.257, 14.885], [8.058, 9.344, 17.015], [9.428, 3.084, 11.55], [3.016, 6.987, 17.986], [4.589, 8.503, 18.538], [4.994, 10.305, 13.318], [2.546, 6.076, 15.996], [4.398, 3.119, 15.516], [6.083, 7.764, 14.848], [1.279, 9.365, 16.946], [0.836, 9.569, 13.006], [2.317, 1.364, 13.649], [8.525, 8.941, 13.342], [6.352, 1.285, 13.857], [9.585, 0.112, 13.406], [4.58, 2.498, 18.696]]}, "run_times": ["melt and quench of 2 cells with the learned potential PET-MAD, 64 runs (161 atoms): 2,047 to 5,762 s each on 4 vCPUs (AMD EPYC, Intel Xeon).", "r²SCAN relaxation, 128 runs (161 atoms): 95 to 1,109 s each on 16 vCPUs (AMD EPYC, Intel Xeon).", "HSE06 single point, 4 runs (161 atoms): 437 to 727 s each on 16 vCPUs (AMD EPYC, Intel Xeon)."]}